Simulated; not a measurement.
{"formula": "Ge1.889Si1.111N4", "space_group": "P6_3/m", "property": "random alloy", "of": {"alloy": "(Ge1-xSix)3N4", "x": 0.37}, "method": {"name": "r²SCAN on a special quasirandom cell of 126 atoms, at 0 K and without the entropy of mixing; the gap is HSE06's without spin–orbit coupling, self-consistent on one k-point, plus what a dense mesh adds in the end members, and with degenerate band edges averaged", "program": "The DFT code, and icet 4.0 for the arrangement", "known_error": "In our tests on crystals other than halides to which it gave 4 to 6 eV, HSE06 missed 14 measured band gaps by 0.4 eV on average, nearly always too narrow, and 28 edges of absorption by as much, either way; in 15 alloys, mostly of tetrahedral semiconductors, its bowing was 0.2 eV off on average."}, "notes": ["The distances are means over each shared site's 4 nearest atoms.", "The formation energy is relative to diamond Ge, diamond Si and N₂ molecules.", "Coordinates of k are in the reciprocal axes of the conventional cell."], "caution": "Some of these results are doubtful; see the notes after them.", "values": {"band_gap_eV": 4.55, "band_gap_with_spin_orbit_eV": 4.55, "gap_type": null, "valence_top_at": "near k = (0, 0, 0.17)", "conduction_bottom_at": "Γ", "least_direct_gap_eV": 4.58, "end_members_gaps_in_this_structure_eV": {"Ge3N4": 3.7, "Si3N4": 5.77}, "mixing_energy_meV_per_atom": 6.4, "interaction_parameter_eV_per_shared_site": 0.064, "formation_energy_eV_per_atom": -0.572, "density_g_per_cm3": 4.6, "volume_Å3_per_atom": 11.57, "volume_above_vegards_law_percent": -0.2, "mean_nearest_neighbour_distances_Å": {"Ge–N": 1.83, "Si–N": 1.74}}, "structure": {"cell": {"a": 7.879, "c": 3.013}, "sites": [[{"Ge": 0.63, "Si": 0.37}, "6h", 0.1729, 0.4062, 0.25], ["N", "2c", "1/3", "2/3", 0.25], ["N", "6h", 0.3303, 0.3012, 0.25]], "relaxed_in": "r²SCAN", "starting_structure": "one between the relaxed Ge3N4 and Si3N4, both begun in the structure of Ge3N4, which is a calculated one from the Materials Project"}, "ground_state": {"method": "r²SCAN", "program": "dft", "energy_above_hull_meV_per_atom": 6}, "notes_on_the_results": {"notes": ["The direct and indirect gaps are too close to tell which is the smaller.", "The bowing is of the gap from near k = (0, 0, 0.17) to Γ, which is 3.77 eV in Ge3N4 and 5.77 in Si3N4.", "The structure is the supercell's average, in Ge3N4's symmetry, and the atoms lie up to 0.16 Å from its sites. A learned potential took the relaxation's first steps, and DFT finished it."]}, "run_times": {"this_property": ["r²SCAN single point, 2 runs (14 atoms): 8 s (72 k-points, spin-polarised) and 11 s (300 k-points) on 4 vCPUs (AMD EPYC).", "r²SCAN relaxation (14 atoms, 72 k-points, 4 steps): 9 s on 4 vCPUs (AMD EPYC).", "r²SCAN single point with band energies, 2 runs (14 atoms, 72 k-points): 7 s (bands at 3 k-points) and 12 s (bands at 67 k-points) on 4 vCPUs (AMD EPYC).", "The learned potential PET-MAD, first guess at the structure, which DFT may not use (14 atoms): 14 s on 4 vCPUs (AMD EPYC).", "r²SCAN single point, 4 runs (14 atoms): from 8 s (72 k-points, spin-polarised) to 11 s (72 k-points) on 4 vCPUs (AMD EPYC), summing to 37 s.", "r²SCAN relaxation (14 atoms, 72 k-points, 4 steps): 9 s on 4 vCPUs (AMD EPYC).", "r²SCAN relaxation (126 atoms, 2×2×2 k-mesh, 4 steps): 57 s on 16 vCPUs (Intel Xeon).", "r²SCAN single point with band energies, 4 runs (14 atoms): from 5 s (9 k-points, bands at 4 k-points) to 12 s (72 k-points, bands at 65 k-points) on 4 vCPUs (AMD EPYC), summing to 29 s.", "r²SCAN single point with band energies (126 atoms, 1 k-point, bands at 2 k-points): 17 s on 16 vCPUs (AMD EPYC).", "The learned potential PET-MAD, relaxations of the shaken end members, with the choice of their supercell (126 atoms): 65 s on 4 vCPUs (AMD EPYC).", "HSE06 single point with band energies, 4 runs (14 atoms, bands at 4 k-points): from 12 s (63 k-points) to 37 s (9 k-points) on 16 vCPUs (AMD EPYC), summing to 85 s.", "icet and the learned potential PET-MAD, search for a special quasirandom structure, and its relaxation to start DFT from (126 atoms): 76 s on 4 vCPUs (AMD EPYC).", "r²SCAN+SOC single point with band energies, 2 runs (14 atoms, 9 k-points, bands at 4 k-points): 9 to 12 s each on 4 vCPUs (AMD EPYC).", "HSE06 single point with unfolded bands (126 atoms, 1 k-point, bands at 2 k-points): 16 min on 16 vCPUs (AMD EPYC).", "Together these used 5.3 vCPU-hours.", "Its runs, timed or not, include those on its pure end members."]}}